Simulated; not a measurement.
{"title": "First ligand exchange, on amorphous Ta₂O₅ with 4.7 OH per nm²: HfCl₄ binds at O–H and loses Cl as HCl", "sort": "first ligand exchange", "process": "Steps of this sort occur in a precursor's half-cycle of atomic layer deposition. These molecules and this surface are one of many combinations that were calculated for comparison, and need not be a working process.", "equation": "O–H* + HfCl₄ → O–HfCl₃* + HCl", "notation": "A star marks what is bound to the surface.", "surface": "amorphous Ta₂O₅ with 4.7 OH per nm²", "molecules": ["HfCl₄, hafnium tetrachloride", "HCl, hydrogen chloride"], "series": [{"series": "on several surfaces: HfCl₄ binds at X–H and loses Cl as HCl", "what_changes": "the surface", "here": "amorphous Ta₂O₅ with 4.7 OH per nm²"}, {"series": "on amorphous Ta₂O₅ with 4.7 OH per nm²: MCl₄ binds at O–H and loses Cl as HCl", "what_changes": "the central atom M", "here": "Hf"}, {"series": "on amorphous Ta₂O₅ with 4.7 OH per nm²: HfL₄ binds at O–H and loses L as HL", "what_changes": "the ligand L", "here": "Cl"}, {"series": "on amorphous Ta₂O₅ with 4.7 OH per nm²: HfCl₄ loses one Cl after another, the first as it arrives from the gas", "what_changes": "the number of ligands already lost", "here": 0}], "method": {"slab": "The slab was cut from a glass that the learned potential PET-MAD-S 1.6 quenched from the melt, and that r²SCAN+rVV10 relaxed to zero stress. Its lower part is held, and carries three split water molecules. That potential placed the water, and annealed the slab, and r²SCAN+rVV10 then chose among several forms. This is one patch of 1.3 nm² of one glass, whose sites differ from each other and from other patches'. For this record DFT relaxed all but the 49 held atoms of the slab's 102 (Ta₂₄H₁₂O₆₆), in a periodic cell of 11.13 by 11.42 Å at 92° (1.27 nm²) that is 27.5 Å high. Any DFT that went into making the slab beforehand, as for its lattice constants, was done in our DFT code, another plane-wave PAW code.", "dft": "Plane-wave PAW DFT in VASP 6.6.1, with a cutoff of 500 eV, the Γ point alone, Gaussian smearing of 0.01 eV and a dipole correction. Each gas is one molecule in a box, at the same cutoff. The PAW datasets are VASP's Cl_h, H_GW, Hf_sv_GW, O_GW_new and Ta_sv_GW, whose projectors are applied in real space on slabs. Structures were converged on r²SCAN+rVV10's own forces, to 0.03 eV/Å unless a doubt says otherwise, by our optimiser, in which a learned potential only chooses the next point. Each energy is then a single point from a fresh start, with its total moment held at a whole number. Where a closed shell on a slab had orbitals that polarise easily, or a narrow gap, a start with opposed moments was tried too, and a triplet if that won, if the gap was narrow or, in r²SCAN+rVV10, if one atom had filled and empty levels close together. A molecule with a small gap was tried at other total moments. Other methods began from r²SCAN+rVV10's moments, and on a slab kept an open shell's total. The lowest state is given, and that search can miss a lower one. The values in HSE06-D3(BJ), rev-vdW-DF2 and RPBE are such single points on r²SCAN+rVV10's structures, and not those methods' own minima or saddles. RPBE has no dispersion term, so can put a state that dispersion binds, as it does a large adsorbed molecule, far too high. Short launches in RPBE start each run, seed its spins, and print the charges of r²SCAN+rVV10's orbitals, which they then hold still. Their energies and forces, of which VASP can warn, aren't used.", "search": "Paths were searched with the potential PET-MAD (PET-MAD-S 1.6, learned from r²SCAN without spin), with D3(BJ) added. From 32 choices of reacting atoms it relaxed 224 poses with the bonds half made, tried to climb from 32 of them to saddles, and drove the bonds from 20 other starts, and found 20 paths, repeats included. The choices were of these sorts: at an OH bonded to one Ta, with that group's own hydrogen; at an OH bonded to two Ta, with that group's own hydrogen; at an OH bonded to one Ta, with the proton of a neighbour, an OH bonded to one Ta; at an OH bonded to one Ta, with the proton of a neighbour, an OH bonded to two Ta; at an OH bonded to two Ta, with the proton of a neighbour, an OH bonded to one Ta; at an OH bonded to two Ta, with that group's own hydrogen, from a start that also touches an O atom bonded to two Ta; at an OH bonded to two Ta, with that group's own hydrogen, from a start that also touches an OH bonded to one Ta; at an OH bonded to one Ta, with that group's own hydrogen, from a start that also touches an OH bonded to two Ta; and 1 more. A second learned potential made 176 further searches for saddles and relaxed 200 poses of the adsorbed gas. 7 of the lowest paths were then tried in DFT. The record gives one that runs downhill from the gas if there is one, and otherwise the lowest, preferring those without side reactions. Each saddle has a negative curvature in DFT, and was followed down on both sides. A lower path, or another reaction altogether, may exist. Any barrier between the gas and the path's start wasn't searched for in DFT.", "zero_point_terms": "They are harmonic, from the vibrations of 8 atoms at and around the reacting bonds, with all the others held. Each is for r²SCAN+rVV10's own states, and needn't suit a method whose value is between others. DFT's are from central differences of 0.03 Å, which soften the turning of an X–H, so that a free H₂'s or HF's reads up to about 200i cm⁻¹. "}, "known_errors": ["This sort of step missed our check against measurements. Against 4 measured apparent activation energies, of silanes with silica's OH and of water with Al–CH₃, with zero-point terms added, r²SCAN+rVV10 was off by 0.27 eV on average (31% of their mean size), and too low in 2. On the same structures the error was 0.26 eV (30%) in HSE06-D3(BJ), 0.28 eV (33%) in rev-vdW-DF2, 0.48 eV (56%) in RPBE. Of 5 differences over 0.3 eV between those cases, r²SCAN+rVV10 had the right sign in 3, and was off by 0.45 eV (55%) on average. One reference was measured in supercritical CO₂, and one is our slope through two measured rates. No barrier of a metal precursor, or on a nitride, was checked. As a rough test of energies, one molecule's ligand exchanges in r²SCAN+rVV10 released this share of a whole cycle's measured heat, which includes the film's condensation: 72% for Al₂O₃. These checks, and any counts of repeated searches, are from calculations in our DFT code, another code. On our DFT code's structures for 81 cases, VASP's barriers and energies differed from that code's by a mean 0.016 eV in r²SCAN+rVV10 (1.4% of their mean size), by 0.009 eV or less in HSE06-D3(BJ) and RPBE (under 1%), and by 0.031 eV in rev-vdW-DF2 (3%). In the 38 quickest of 64 cases that were repeated whole, r²SCAN+rVV10's values differed by a median 0.013 eV (1%). But three of those searches ended with another path or site, and had values up to fourfold, or 1.5 eV, apart.", "In 97 random steps of this kind, searched with one potential, a second search with twice the tries found a path more than 0.1 eV lower, or one with no barrier, in 16, where barriers averaged 0.9 eV. Three slower ones hadn't ended, and neither search can find a mechanism that wasn't among its routes.", "In our DFT code, a finer k-mesh moved barriers and reaction energies by under 0.01 eV on average (under 1%), and by 0.17 eV at most.", "Energies are electronic ones, extrapolated to no smearing, with no zero-point, thermal or entropy terms and no spin–orbit coupling. They hold for this slab and coverage, and the slab's size wasn't varied for this case."], "doubts": ["Some of these results are doubtful; see the notes after them."], "reacting_bonds": {"site_and_mechanism": "at an OH bonded to one Ta, with that group's own hydrogen", "bonds_to_form": ["H101–Cl104", "Hf103–O100"], "bonds_to_break": ["O100–H101"], "bonds_free_to_break_or_stay": ["Hf103–Cl104"]}, "outcome": "One saddle was found on the path.", "values": [{"quantity": "barrier", "definition": "The energy of the saddle less that of the adsorbed complex. The path itself starts 0.39 eV above the latter, and no barrier between those two was calculated.", "eV": {"r²SCAN+rVV10": 0.84, "HSE06-D3(BJ)": 0.75, "rev-vdW-DF2": 0.74, "RPBE": 0.21}, "agreement": "The slab's 3 methods with dispersion span 0.10 eV, or 12% of r²SCAN+rVV10's value.", "zero_point_term_to_add_eV": {"r²SCAN+rVV10": -0.14}}, {"quantity": "saddle's energy from the gas", "definition": "The energy of the saddle less that of the reactants apart. It's negative where the saddle lies below the gas's level.", "eV": {"r²SCAN+rVV10": -1.42, "HSE06-D3(BJ)": -1.56, "rev-vdW-DF2": -1.21, "RPBE": -0.08}, "agreement": "The slab's 3 methods with dispersion agree on the sign, and span 0.35 eV, or 25% of r²SCAN+rVV10's value. RPBE, without dispersion, has the same sign as r²SCAN+rVV10.", "zero_point_term_to_add_eV": {"r²SCAN+rVV10": -0.13}}, {"quantity": "reverse barrier", "definition": "The energy of the saddle less that of the path's end.", "eV": {"r²SCAN+rVV10": 0.4, "HSE06-D3(BJ)": 0.49, "rev-vdW-DF2": 0.39, "RPBE": 0.36}, "agreement": "The slab's 3 methods with dispersion span 0.10 eV, or 25% of r²SCAN+rVV10's value.", "zero_point_term_to_add_eV": {"r²SCAN+rVV10": -0.04}}, {"quantity": "adsorption energy", "definition": "The energy of the adsorbed complex less that of the reactants apart. It's negative where the gas binds, before it reacts. Only places near the reacting sites were searched.", "eV": {"r²SCAN+rVV10": -2.26, "HSE06-D3(BJ)": -2.3, "rev-vdW-DF2": -1.94, "RPBE": -0.29}, "agreement": "The slab's 3 methods with dispersion agree on the sign, and span 0.36 eV, or 16% of r²SCAN+rVV10's value. RPBE, without dispersion, has the same sign as r²SCAN+rVV10.", "zero_point_term_to_add_eV": {"r²SCAN+rVV10": 0.02}}, {"quantity": "reaction energy, with further reactions", "definition": "The energy of the products apart less that of the reactants apart. It's negative where the step releases energy. The surface after was relaxed from this path's end, and may not be in its lowest form. It isn't that of the equation as written, since other bonds have changed too (in the surface after the step, Ta72–Cl107, O81–Hf103 and O97–Hf103 formed, and Hf103–Cl107 parted).", "eV": {"r²SCAN+rVV10": -1.52, "HSE06-D3(BJ)": -1.58, "rev-vdW-DF2": -1.3, "RPBE": -0.27}, "agreement": "The slab's 3 methods with dispersion agree on the sign, and span 0.28 eV, or 18% of r²SCAN+rVV10's value. RPBE, without dispersion, has the same sign as r²SCAN+rVV10.", "zero_point_term_to_add_eV": {"r²SCAN+rVV10": -0.12}}, {"quantity": "reaction energy to the lowest product found", "definition": "The same equation's energy, to the lowest product of a separate search over sites and conformers, which a learned potential proposed and DFT relaxed. No path to that product was calculated. This case's series take this value. Its route or site, before it relaxed: with the Hf set on two O of the face's, in a search over the places beside its anchor. In it O84 is bonded to Ta83, Hf103 and Ta77; Hf103 is bonded to O84, O100, O64, Cl107, Cl106 and Cl104.", "eV": {"r²SCAN+rVV10": -1.65, "HSE06-D3(BJ)": -1.72, "rev-vdW-DF2": -1.45, "RPBE": -0.33}, "agreement": "The slab's 3 methods with dispersion agree on the sign, and span 0.27 eV, or 16% of r²SCAN+rVV10's value. RPBE, without dispersion, has the same sign as r²SCAN+rVV10."}, {"quantity": "reaction energy before anything leaves", "definition": "The energy of the path's end less that of the reactants apart.", "eV": {"r²SCAN+rVV10": -1.81, "HSE06-D3(BJ)": -2.04, "rev-vdW-DF2": -1.6, "RPBE": -0.44}, "agreement": "The slab's 3 methods with dispersion agree on the sign, and span 0.44 eV, or 24% of r²SCAN+rVV10's value. RPBE, without dispersion, has the same sign as r²SCAN+rVV10.", "zero_point_term_to_add_eV": {"r²SCAN+rVV10": -0.08}}, {"quantity": "desorption energy of what leaves, with further reactions", "definition": "The energy of the products apart less that of the path's end. It includes the surface's relaxation afterwards, and no barrier to it was searched for. It isn't that of the equation as written, since other bonds have changed too (in the surface after the step, Ta72–Cl107, O81–Hf103 and O97–Hf103 formed, and Hf103–Cl107 parted).", "eV": {"r²SCAN+rVV10": 0.3, "HSE06-D3(BJ)": 0.46, "rev-vdW-DF2": 0.3, "RPBE": 0.16}, "agreement": "The slab's 3 methods with dispersion agree on the sign, and span 0.16 eV, or 53% of r²SCAN+rVV10's value. RPBE, without dispersion, has the same sign as r²SCAN+rVV10.", "zero_point_term_to_add_eV": {"r²SCAN+rVV10": -0.04}}], "rate_constants": {"about": "log₁₀ of rates in s⁻¹ over one saddle at one site, by harmonic transition-state theory. Each takes its method's energies, and r²SCAN+rVV10's quantum vibrations of the atoms that the zero-point terms cover, with those under 50 cm⁻¹ raised to that. The spread is that of the methods with dispersion. It isn't the whole error, since tunnelling, other paths, anharmonic motion and the other atoms' entropy are left out. None is given where a barrier is too low for the theory, or from a molecule that the method binds by under 3kT. They haven't been checked against measurements, and aren't rates of growth or etching.", "tables": [{"of": "From the adsorbed complex over the saddle. The molecule can desorb instead, so this doesn't rank gases by how readily they react.", "rates": [{"celsius": 100, "log10_per_second": {"r²SCAN+rVV10": 4.0, "HSE06-D3(BJ)": 5.3, "rev-vdW-DF2": 5.4, "RPBE": null}, "spread_in_decades": 1.4}, {"celsius": 200, "log10_per_second": {"r²SCAN+rVV10": 6.1, "HSE06-D3(BJ)": 7.1, "rev-vdW-DF2": 7.2, "RPBE": null}, "spread_in_decades": 1.1}, {"celsius": 300, "log10_per_second": {"r²SCAN+rVV10": 7.4, "HSE06-D3(BJ)": 8.3, "rev-vdW-DF2": 8.3, "RPBE": null}, "spread_in_decades": 0.9}, {"celsius": 400, "log10_per_second": {"r²SCAN+rVV10": 8.4, "HSE06-D3(BJ)": 9.1, "rev-vdW-DF2": 9.1, "RPBE": null}, "spread_in_decades": 0.7}]}, {"of": "Backwards from the path's end over the saddle. The molecule can desorb instead, so this doesn't rank gases by how readily they react.", "rates": [{"celsius": 100, "log10_per_second": {"r²SCAN+rVV10": 7.3, "HSE06-D3(BJ)": 6.1, "rev-vdW-DF2": 7.3, "RPBE": 7.8}, "spread_in_decades": 1.2}, {"celsius": 200, "log10_per_second": {"r²SCAN+rVV10": 8.3, "HSE06-D3(BJ)": 7.3, "rev-vdW-DF2": 8.3, "RPBE": 8.7}, "spread_in_decades": 1.0}, {"celsius": 300, "log10_per_second": {"r²SCAN+rVV10": 8.9, "HSE06-D3(BJ)": 8.1, "rev-vdW-DF2": 8.9, "RPBE": null}, "spread_in_decades": 0.8}, {"celsius": 400, "log10_per_second": {"r²SCAN+rVV10": 9.4, "HSE06-D3(BJ)": 8.7, "rev-vdW-DF2": 9.4, "RPBE": null}, "spread_in_decades": 0.7}]}]}, "notes": ["HSE06-D3(BJ)'s exact exchange is on VASP's coarser grid (PRECFOCK = Fast). "], "states": {"about": "All of these are r²SCAN+rVV10's, unless a key names another method. An atom's number is its place in the cell, and a bonded neighbour is any atom within about 1.3 times the sum of the covalent radii, which at a saddle can be a mere contact. Energies count from the surface before the step, with any arriving gas far away. An imaginary wavenumber is from DFT's curvature along a direction that the optimiser's model gave, so its size is roughly a lower limit. Stiff vibrations are the harmonic ones above 1300 cm⁻¹, of the atoms around the reacting bonds alone. A slab's gap and edges are those of the whole thin slab at its k-points, surface states and underside included, so they aren't the material's own. Where a molecule has no bound empty level, its LUMO is a state of its box. The dipole is the whole cell's, and is positive where its positive end is on top. Bader's charges are from VASP's smooth valence density, in basins that critic2 found, and in tests lay up to 0.23 e from those of our DFT code (about 6% of Si's, and 10% of H's). ", "in_order": [{"state": "the surface before the step", "is": "a minimum", "lengths_Å": {"O100–H101": 0.98}, "stiff_vibrations_per_cm": [3481], "bonded_neighbours_Å": {"O100": "H101 0.98, Ta83 1.90", "H101": "O100 0.98"}, "bader_charges_e": {"O100": -1.24, "H101": 0.7}, "gap_eV": {"r²SCAN+rVV10": 3.73, "HSE06-D3(BJ)": 4.8}, "band_edges_from_the_vacuum_eV": {"r²SCAN+rVV10": {"highest_filled": -6.64, "lowest_empty": -2.91}, "HSE06-D3(BJ)": {"highest_filled": -7.42, "lowest_empty": -2.62}}, "dipole_e_Å": 0.36}, {"state": "the arriving gas", "is": "a molecule of HfCl₄", "lengths_Å": {"Hf103–Cl104": 2.3}, "bonded_neighbours_Å": {"Hf103": "Cl107 2.30, Cl106 2.30, Cl105 2.30, Cl104 2.30", "Cl104": "Hf103 2.30"}, "bader_charges_e": {"Hf103": 2.32, "Cl104": -0.58}, "homo_lumo_gap_eV": {"r²SCAN+rVV10": 5.87, "HSE06-D3(BJ)": 6.8}}, {"state": "the adsorbed complex", "is": "a minimum off the path, the lowest that was found with the gas whole, which may lie at another site", "energy_eV": -2.26, "lengths_Å": {"Hf103–Cl104": 2.34, "Hf103–O97": 2.13, "Hf103–O81": 2.18}, "stiff_vibrations_per_cm": [3592], "bonded_neighbours_Å": {"O81": "Ta74 1.96, Ta76 2.12, Hf103 2.18", "O97": "H98 0.96, Ta76 2.12, Hf103 2.13", "Hf103": "O97 2.13, O81 2.18, Cl104 2.34, Cl107 2.39, Cl106 2.41, Cl105 2.56", "Cl104": "Hf103 2.34"}, "bader_charges_e": {"O81": -1.27, "O97": -1.3, "Hf103": 2.5, "Cl104": -0.61, "sum over the atoms from the gas": -0.07}, "gap_eV": {"r²SCAN+rVV10": 3.63, "HSE06-D3(BJ)": 4.53}, "dipole_e_Å": -0.67, "other_bonds_since_the_reactants": "Ta62–O84, Ta72–Cl105, O81–Hf103 and O97–Hf103 formed"}, {"state": "the path's start", "is": "a minimum", "energy_eV": -1.87, "lengths_Å": {"H101–Cl104": 2.39, "Hf103–O100": 2.2, "O100–H101": 0.97, "Hf103–Cl104": 2.46}, "other_bonds_since_the_reactants": "O97–Hf103 formed"}, {"state": "the saddle", "is": "a saddle", "energy_eV": -1.42, "lengths_Å": {"H101–Cl104": 1.44, "Hf103–O100": 2.04, "O100–H101": 1.38, "Hf103–Cl104": 2.88}, "angles_deg": {"O100–H101–Cl104": 152, "Hf103–Cl104–H101": 56, "H101–O100–Hf103": 87, "Cl104–Hf103–O100": 65}, "imaginary_wavenumber_per_cm": 410, "stiff_vibrations_per_cm": [1410], "bonded_neighbours_Å": {"O100": "Ta83 1.95, Hf103 2.04", "H101": "Cl104 1.44", "Hf103": "O100 2.04, O97 2.20, Cl105 2.34, Cl106 2.35, Cl107 2.44, Cl104 2.88", "Cl104": "H101 1.44, Hf103 2.88"}, "bader_charges_e": {"O100": -1.21, "H101": 0.47, "Hf103": 2.49, "Cl104": -0.54}, "gap_eV": {"r²SCAN+rVV10": 3.3, "HSE06-D3(BJ)": 4.2}, "dipole_e_Å": -0.76, "other_bonds_since_the_reactants": "O97–Hf103 formed"}, {"state": "the path's end", "is": "a minimum", "energy_eV": -1.81, "lengths_Å": {"H101–Cl104": 1.31, "Hf103–O100": 1.97, "O100–H101": 3.42, "Hf103–Cl104": 4.95}, "stiff_vibrations_per_cm": [2570], "bonded_neighbours_Å": {"O100": "Ta83 1.90, Hf103 1.97", "H101": "Cl104 1.31", "Hf103": "O100 1.97, O97 2.10, Cl105 2.32, Cl106 2.39, Cl107 2.50", "Cl104": "H101 1.31"}, "bader_charges_e": {"O100": -1.17, "H101": 0.36, "Hf103": 2.5, "Cl104": -0.38}, "gap_eV": {"r²SCAN+rVV10": 3.78, "HSE06-D3(BJ)": 4.79}, "dipole_e_Å": -0.49, "other_bonds_since_the_reactants": "O97–Hf103 formed"}, {"state": "the surface after the step", "is": "a minimum", "lengths_Å": {"Hf103–O100": 1.95}, "bonded_neighbours_Å": {"O100": "Ta83 1.92, Hf103 1.95", "Hf103": "O100 1.95, O97 2.12, O81 2.23, Cl105 2.34, Cl106 2.40, Cl107 2.95"}, "bader_charges_e": {"O100": -1.16, "Hf103": 2.53}, "gap_eV": {"r²SCAN+rVV10": 3.73, "HSE06-D3(BJ)": 4.67}, "band_edges_from_the_vacuum_eV": {"r²SCAN+rVV10": {"highest_filled": -7.77, "lowest_empty": -4.04}, "HSE06-D3(BJ)": {"highest_filled": -8.44, "lowest_empty": -3.76}}, "dipole_e_Å": -0.43, "other_bonds_since_the_reactants": "Ta72–Cl107, O81–Hf103 and O97–Hf103 formed, and Hf103–Cl107 parted"}, {"state": "the leaving gas", "is": "a molecule of HCl", "lengths_Å": {"H101–Cl104": 1.28}, "stiff_vibrations_per_cm": [2976], "bonded_neighbours_Å": {"H101": "Cl104 1.28", "Cl104": "H101 1.28"}, "bader_charges_e": {"H101": 0.29, "Cl104": -0.29}, "homo_lumo_gap_eV": {"r²SCAN+rVV10": 7.8, "HSE06-D3(BJ)": 8.31}}]}, "structures": {"about": "Positions in Å of the reacting groups and the atoms that hold them, with the vacuum along +z. The slab is periodic in its plane, so two bonded atoms may be printed a cell apart. The minima and saddles are r²SCAN+rVV10's.", "the path's start": "Ta83 4.07 8.49 15.07; O97 2.08 5.26 15.91; O100 3.21 7.94 16.87; H101 2.57 8.63 17.13; Hf103 2.32 6.23 17.92; Cl104 0.41 7.77 17.67; Cl105 4.47 5.18 17.83; Cl106 2.71 6.99 20.11; Cl107 0.82 4.37 18.45", "the saddle": "Ta83 4.03 8.50 15.12; O97 2.18 5.27 15.90; O100 3.22 7.84 16.77; H101 1.98 8.39 17.03; Hf103 2.59 6.22 17.84; Cl104 0.63 8.31 17.51; Cl105 4.50 4.89 17.97; Cl106 2.86 7.17 19.97; Cl107 0.69 4.80 18.43", "the path's end": "Ta83 3.97 8.46 15.15; O97 2.32 5.19 15.83; O100 3.08 7.76 16.67; H101 0.35 9.75 17.21; Hf103 1.95 6.38 17.52; Cl104 0.06 10.86 16.58; Cl105 3.42 5.86 19.24; Cl106 0.29 7.91 18.30; Cl107 0.40 4.48 17.95"}, "notes_on_the_results": {"doubts": ["By the surface after the step, Ta72–Cl107, O81–Hf103 and O97–Hf103 formed, and Hf103–Cl107 parted too. The equation doesn't show that, and the energies include it."]}, "run_times": ["search for the step's paths with the learned potential PET-MAD and D3(BJ) (107 atoms): 6,173 s on 16 vCPUs (AMD EPYC).", "first guesses at the step's saddles with the learned potential PET-MAD and D3(BJ) (107 atoms): 544 s on 16 vCPUs (AMD EPYC).", "searches for saddles and their ends with a learned potential, and not DFT, 3 runs (107 atoms): 35 to 353 s each on one shared H100.", "turning groups about their bonds, with no energies: 3 s on 4 vCPUs (AMD EPYC).", "relaxations with a learned potential, and not DFT, 2 runs (105 to 107 atoms): 28 to 35 s each on one shared H100.", "checks of the proposed structures with the learned potential PET-MAD and D3(BJ), 2 runs (107 atoms): 62 to 504 s each on 8 vCPUs (AMD EPYC).", "r²SCAN+rVV10 relaxation in VASP, with the learned potential PET-MAD choosing the steps, 11 runs (102 to 107 atoms): 526 to 2,061 s each on 32 vCPUs (AMD EPYC).", "r²SCAN+rVV10 single point in VASP, after a rough start in RPBE, 14 runs (102 to 107 atoms): 228 to 1,016 s each on 32 vCPUs (AMD EPYC, Intel Xeon).", "r²SCAN+rVV10 relaxation of a molecule in VASP, with the learned potential PET-MAD choosing the steps, 2 runs (2 to 5 atoms): 33 to 147 s each on 8 vCPUs (AMD EPYC, Intel Xeon).", "r²SCAN+rVV10 single point of a molecule in VASP, after a rough start in RPBE, 2 runs (2 to 5 atoms): 100 to 165 s each on 8 vCPUs (AMD EPYC, Intel Xeon).", "r²SCAN+rVV10 search for saddles and their ends in VASP, with the learned potential PET-MAD choosing the steps (107 atoms): 15,567 s on 32 vCPUs (AMD EPYC).", "search for the lowest product with the learned potential PET-MAD and D3(BJ) (107 atoms): 683 s on 16 vCPUs (AMD EPYC).", "relaxations with the learned potential PET-MAD and D3(BJ) (105 atoms): 110 s on 16 vCPUs (Intel Xeon).", "rev-vdW-DF2 single point in VASP, after a rough start in RPBE, 6 runs (102 to 107 atoms): 332 to 1,001 s each on 16 vCPUs (AMD EPYC, Intel Xeon).", "RPBE single point in VASP, after a rough start in RPBE, 6 runs (102 to 107 atoms): 233 to 542 s each on 16 vCPUs (AMD EPYC, Intel Xeon).", "HSE06-D3(BJ) single point in VASP, after a rough start in RPBE, 6 runs (102 to 107 atoms): 749 to 1,656 s each on 32 vCPUs (AMD EPYC, Intel Xeon).", "rev-vdW-DF2 single point of a molecule in VASP, after a rough start in RPBE, 2 runs (2 to 5 atoms): 36 to 198 s each on 8 vCPUs (AMD EPYC, Intel Xeon).", "RPBE single point of a molecule in VASP, after a rough start in RPBE, 2 runs (2 to 5 atoms): 17 to 29 s each on 8 vCPUs (AMD EPYC, Intel Xeon).", "HSE06-D3(BJ) single point of a molecule in VASP, after a rough start in RPBE, 2 runs (2 to 5 atoms): 26 to 45 s each on 8 vCPUs (Intel Xeon).", "r²SCAN+rVV10 force constants by finite differences in VASP, 5 runs (102 to 107 atoms): 2,387 to 7,436 s each on 32 vCPUs (AMD EPYC, Intel Xeon).", "r²SCAN+rVV10 force constants by finite differences in VASP, 2 runs (2 to 5 atoms): 250 to 1,186 s each on 8 vCPUs (AMD EPYC, Intel Xeon)."]}